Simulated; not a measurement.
{"material": "amorphous SiO₂/largely crystalline HfO₂ with an oxide layer of 75% Al and 25% La", "family": "dipole layers between amorphous silica and largely crystalline hafnia", "design": {"dopant": "Al", "codopant": "La", "share": 25}, "added_cations_1e14_per_cm2": {"Al": 5.44, "La": 1.81}, "method": "Learned potentials made this structure. NEP89 quenched the two films, and PET-MAD relaxed them, and then, with every mass set to 25 u, melted the middle of the stack at 5000 K, held it at 3200 K for 4.5 ps, cooled it to 1400 K in 9 ps and then to 100 K, and relaxed it. r²SCAN at 500 eV (PAW, Γ point, dipole correction) then relaxed it for up to 12 steps, towards 0.12 eV/Å. Atoms tagged 0 stayed where the potentials put them, and those tagged 2 moved as one body. The undoped stacks' and crystalline oxides' values were calculated beforehand in the DFT code, with the same PAW files. A threshold shift is the vacuum step of a blank, which is the same stack with a layer of HfO₂, less this stack's.", "check_against_measurements": "This method missed its check: for six elements, differences between mean shifts were 0.32 V off, where 0.25 was allowed and predicting no change gives 0.44. That supports a large change's direction, and not its size. The other quantities are unchecked. Measured with Al alone, in other stacks: +40 mV for each 10¹⁴/cm² (Suarez-Segovia et al., IEEE Electron Device Letters), and +0.12 V for 0.56 nm of its oxide (Zheng et al., IEEE Transactions on Electron Devices, 2022).", "limits": "There is no silicon channel, gate metal or fixed charge, and the layer was put at the interface by hand. The potentials have no explicit long-range electrostatics. PET-MAD's energies favour large dipoles more than r²SCAN's do, so it probably exaggerates differences between layers. The slab's free faces can set its gap. The melt's height is fixed by an assumed volume for each oxide, which the added thickness mostly repeats.", "note": "This is one small glass. Its step scatters from glass to glass by 0.6 to 1.2 V, depending on the layer, so only the mean of many is a prediction. A state's shares are as the DFT code divides it among the atoms, and another division would give other shares.", "zero_of_the_shifts": "The blank only adds HfO₂ to HfO₂, which should shift nothing, yet its vacuum step lies 0.26 ± 0.05 V from that of the stack with no layer, for an unknown cause. So the zero of these shifts is unsure by about that much, and those from the blank were mostly more negative than the measured ones. This layer's mean shift is negative from the blank and positive from the stack with no layer, so the calculation doesn't show which way it moves a threshold.", "threshold_shift_of_all_cells_V": {"mean": -0.22, "standard_error": 0.081, "cells": 126, "mean_from_the_stack_with_no_layer": 0.052}, "r2SCAN": {"vacuum_step_hafnia_less_silica_eV": -0.305, "slab_gap_eV": 4.337, "highest_filled_state_shares": {"Si": 0.0, "O": 0.95, "Hf": 0.04, "Al": 0.0, "La": 0.0}, "lowest_empty_state_shares": {"Si": 0.06, "O": 0.3, "Hf": 0.02, "Al": 0.01, "La": 0.6}, "threshold_shift_V": -0.961, "largest_force_left_eV_per_angstrom": 0.05, "dopants": {"Al": {"effective_coordination_number": 4.24, "oxygen_bond_angstrom": 1.804, "share_of_its_oxygens_on_Si": 0.24, "share_of_its_oxygens_on_Hf": 0.76}, "La": {"effective_coordination_number": 4.42, "oxygen_bond_angstrom": 2.407, "share_of_its_oxygens_on_Si": 0.6, "share_of_its_oxygens_on_Hf": 0.6}}, "Si_O_Si_bridges": 43, "oxygens_on_one_Si": 10, "O_O_bonds": 0}, "structure_from_the_learned_potentials": {"cell_angstrom": [10.5, 10.5, 29.0], "elements": "Si O Si O O O O O O Si O O Si O O O Si O O O Si O O O Si O O O O O Si O Si Si Si Si Si Si O O O O O Si Si O O O Si O O Si O Si Si O O Si O Si O O O O Si O O O O O Si O O O O Hf O O O O Hf O O Hf O Hf Hf O O O O O Hf O Hf O Hf O Hf Hf Hf O Hf O Hf O Hf O Hf O O Hf O O Hf O Hf O O O O O O Hf Hf Hf Hf O O O O Hf O O O O O O O O O Hf O O O O Al Al Al Al O Al O O La La O Al O O O O O O", "tags": "11010110011110111000000011111010111100011100100100101001100110111001000112222112122212121111211211121212221122211211221112111221122222221111221211111111111111111111", "positions_angstrom": [[8.355, 4.975, 13.866], [7.062, 7.941, 16.134], [9.562, 9.841, 6.624], [10.286, 6.849, 11.303], [8.583, 8.67, 6.016], [1.42, 4.823, 11.812], [9.515, 4.129, 11.188], [3.155, 3.699, 8.179], [9.185, 4.072, 5.919], [10.399, 5.335, 11.881], [2.619, 0.316, 10.24], [9.401, 10.5, 14.541], [7.44, 8.152, 9.86], [2.905, 9.26, 7.912], [3.666, 8.45, 10.345], [5.47, 3.424, 9.649], [2.568, 9.386, 9.54], [1.441, 1.63, 7.615], [7.373, 2.01, 6.099], [2.531, 6.176, 7.629], [7.741, 3.559, 6.55], [5.068, 5.57, 7.909], [2.299, 7.861, 5.688], [6.284, 1.317, 8.37], [8.994, 0.102, 12.99], [1.428, 2.959, 9.965], [8.912, 8.754, 10.107], [3.618, 3.369, 11.516], [9.441, 1.54, 12.285], [8.574, 0.166, 7.641], [5.815, 9.014, 16.112], [7.752, 3.458, 8.206], [4.933, 8.759, 11.313], [6.798, 2.626, 9.236], [4.676, 4.274, 10.748], [8.63, 2.876, 11.796], [7.122, 0.737, 7.114], [2.515, 6.272, 6.012], [0.587, 4.054, 7.635], [4.588, 9.922, 12.376], [5.814, 10.117, 15.01], [3.764, 5.445, 10.049], [2.121, 0.061, 5.711], [1.067, 1.28, 6.046], [6.422, 6.318, 11.994], [4.037, 5.784, 5.535], [10.129, 0.573, 5.712], [1.107, 8.768, 10.117], [3.575, 5.255, 8.463], [0.416, 9.106, 7.136], [5.733, 4.889, 11.777], [7.108, 8.424, 6.715], [7.977, 3.553, 13.15], [5.492, 5.781, 6.348], [1.964, 9.177, 6.586], [6.234, 9.086, 10.394], [2.364, 7.286, 18.187], [1.657, 3.068, 8.351], [7.347, 8.009, 8.274], [1.997, 3.34, 11.451], [7.328, 6.75, 10.714], [6.373, 9.893, 6.556], [10.113, 9.494, 12.234], [1.771, 2.281, 12.656], [10.246, 8.436, 10.935], [0.985, 2.749, 5.337], [1.237, 5.369, 5.463], [7.619, 2.388, 10.621], [6.233, 7.219, 6.082], [6.572, 4.59, 6.022], [0.334, 4.105, 6.034], [5.285, 7.438, 12.215], [0.693, 9.546, 19.198], [2.366, 8.196, 21.843], [0.602, 3.263, 23.658], [4.114, 7.083, 22.129], [5.86, 5.676, 21.644], [0.526, 1.497, 19.961], [4.184, 1.604, 19.923], [7.619, 0.456, 23.595], [5.918, 0.382, 19.514], [4.11, 3.267, 23.656], [0.609, 0.454, 23.6], [4.108, 1.832, 22.131], [7.508, 4.235, 19.793], [0.614, 7.08, 22.136], [9.332, 5.383, 19.572], [7.606, 3.266, 23.654], [9.065, 1.586, 18.136], [0.582, 0.964, 16.706], [2.987, 10.012, 17.653], [9.846, 5.422, 13.409], [9.357, 4.415, 23.231], [9.191, 9.336, 17.536], [5.824, 5.442, 19.563], [2.353, 0.419, 21.646], [9.418, 0.134, 19.508], [0.89, 9.057, 16.143], [3.491, 2.507, 14.481], [2.356, 4.415, 23.231], [2.404, 0.413, 19.461], [5.858, 2.947, 21.836], [0.483, 7.877, 17.823], [4.107, 5.706, 23.597], [0.604, 1.829, 22.129], [4.121, 8.515, 23.658], [7.606, 8.076, 18.225], [0.475, 6.788, 19.874], [5.859, 4.416, 23.225], [7.614, 8.515, 23.656], [5.865, 8.199, 21.834], [4.099, 8.277, 18.356], [3.008, 4.496, 14.823], [9.357, 5.675, 21.65], [2.378, 5.556, 19.44], [4.093, 4.346, 19.782], [9.367, 9.668, 23.227], [9.368, 8.197, 21.842], [5.818, 6.982, 18.177], [2.338, 2.098, 18.281], [7.629, 9.541, 19.626], [0.619, 8.512, 23.663], [5.908, 9.57, 17.711], [4.242, 2.994, 18.161], [0.358, 2.642, 17.994], [7.61, 1.831, 22.125], [5.867, 9.665, 23.226], [7.679, 6.819, 19.948], [4.195, 9.626, 19.804], [5.862, 0.423, 21.644], [7.605, 5.708, 23.603], [7.614, 7.082, 22.13], [4.111, 0.456, 23.599], [2.356, 2.943, 21.846], [9.363, 0.422, 21.639], [2.351, 5.671, 21.648], [0.662, 6.206, 16.435], [6.13, 1.994, 18.26], [4.092, 6.871, 19.992], [4.49, 8.033, 16.195], [0.608, 5.704, 23.608], [2.366, 9.665, 23.231], [7.663, 1.537, 20.108], [9.356, 2.95, 21.838], [7.421, 10.44, 12.763], [5.031, 1.869, 13.497], [2.029, 10.482, 16.265], [9.966, 10.193, 16.143], [9.698, 5.103, 16.587], [5.807, 0.305, 13.42], [8.294, 5.027, 15.471], [1.9, 4.898, 16.128], [9.177, 6.644, 17.853], [7.239, 6.098, 13.388], [5.617, 5.853, 15.993], [2.101, 0.066, 12.44], [0.678, 4.31, 19.324], [7.725, 2.769, 18.719], [2.911, 4.751, 17.583], [2.589, 0.635, 14.734], [9.054, 4.027, 17.93], [0.501, 3.778, 16.294], [4.2, 2.457, 16.251], [5.731, 4.489, 17.7]]}, "structure_after_r2SCAN": {"cell_angstrom": [10.5, 10.5, 29.0], "elements": "Si O Si O O O O O O Si O O Si O O O Si O O O Si O O O Si O O O O O Si O Si Si Si Si Si Si O O O O O Si Si O O O Si O O Si O Si Si O O Si O Si O O O O Si O O O O O Si O O O O Hf O O O O Hf O O Hf O Hf Hf O O O O O Hf O Hf O Hf O Hf Hf Hf O Hf O Hf O Hf O Hf O O Hf O O Hf O Hf O O O O O O Hf Hf Hf Hf O O O O Hf O O O O O O O O O Hf O O O O Al Al Al Al O Al O O La La O Al O O O O O O", "tags": "11010110011110111000000011111010111100011100100100101001100110111001000112222112122212121111211211121212221122211211221112111221122222221111221211111111111111111111", "positions_angstrom": [[8.437, 4.984, 13.76], [7.284, 7.888, 15.846], [9.562, 9.841, 6.624], [10.375, 6.841, 11.11], [8.583, 8.67, 6.016], [1.461, 4.82, 11.766], [9.574, 4.134, 11.047], [3.155, 3.699, 8.179], [9.185, 4.072, 5.919], [10.446, 5.349, 11.736], [2.703, 0.344, 10.214], [9.585, 10.537, 14.382], [7.512, 8.187, 9.844], [2.905, 9.26, 7.912], [3.76, 8.476, 10.297], [5.47, 3.42, 9.646], [2.647, 9.415, 9.525], [1.441, 1.63, 7.615], [7.373, 2.01, 6.099], [2.531, 6.176, 7.629], [7.741, 3.559, 6.55], [5.068, 5.57, 7.909], [2.299, 7.861, 5.688], [6.284, 1.317, 8.37], [9.106, 0.115, 12.859], [1.458, 2.944, 9.96], [9.001, 8.773, 9.982], [3.657, 3.394, 11.555], [9.554, 1.548, 12.14], [8.574, 0.166, 7.641], [6.022, 8.922, 15.852], [7.752, 3.458, 8.206], [5.017, 8.822, 11.261], [6.796, 2.624, 9.23], [4.695, 4.292, 10.743], [8.716, 2.879, 11.69], [7.122, 0.737, 7.114], [2.515, 6.272, 6.012], [0.587, 4.054, 7.635], [4.674, 10.012, 12.274], [5.954, 10.099, 14.829], [3.756, 5.442, 10.045], [2.121, 0.061, 5.711], [1.067, 1.28, 6.046], [6.47, 6.367, 11.968], [4.037, 5.784, 5.535], [10.129, 0.573, 5.712], [1.197, 8.792, 10.064], [3.575, 5.255, 8.463], [0.416, 9.106, 7.136], [5.764, 4.953, 11.718], [7.108, 8.424, 6.715], [8.082, 3.565, 13.037], [5.492, 5.781, 6.348], [1.964, 9.177, 6.586], [6.326, 9.145, 10.357], [2.61, 7.221, 17.907], [1.657, 3.068, 8.351], [7.347, 8.009, 8.274], [2.03, 3.331, 11.441], [7.415, 6.799, 10.717], [6.373, 9.893, 6.556], [10.178, 9.465, 12.122], [1.825, 2.276, 12.643], [10.32, 8.435, 10.821], [0.985, 2.749, 5.337], [1.237, 5.369, 5.463], [7.65, 2.376, 10.579], [6.233, 7.219, 6.082], [6.572, 4.59, 6.022], [0.334, 4.105, 6.034], [5.359, 7.508, 12.181], [0.955, 9.469, 18.906], [2.616, 8.091, 21.543], [0.853, 3.158, 23.358], [4.365, 6.977, 21.829], [6.11, 5.571, 21.344], [0.751, 1.413, 19.657], [4.445, 1.506, 19.628], [7.869, 0.351, 23.294], [6.168, 0.268, 19.224], [4.361, 3.162, 23.356], [0.859, 0.348, 23.3], [4.359, 1.726, 21.831], [7.756, 4.118, 19.487], [0.865, 6.974, 21.836], [9.577, 5.277, 19.292], [7.857, 3.16, 23.354], [9.307, 1.455, 17.81], [0.882, 0.891, 16.452], [3.26, 9.954, 17.391], [9.872, 5.514, 13.238], [9.607, 4.31, 22.931], [9.463, 9.214, 17.273], [6.081, 5.343, 19.272], [2.603, 0.314, 21.346], [9.655, 0.028, 19.221], [1.148, 9.007, 15.846], [3.688, 2.532, 14.201], [2.607, 4.309, 22.931], [2.645, 0.336, 19.181], [6.109, 2.842, 21.536], [0.729, 7.783, 17.548], [4.357, 5.601, 23.297], [0.855, 1.724, 21.829], [4.371, 8.409, 23.358], [7.84, 7.955, 17.909], [0.713, 6.709, 19.573], [6.11, 4.311, 22.925], [7.864, 8.41, 23.356], [6.115, 8.094, 21.534], [4.346, 8.192, 18.112], [3.328, 4.569, 14.566], [9.608, 5.57, 21.35], [2.638, 5.478, 19.156], [4.336, 4.247, 19.502], [9.618, 9.562, 22.927], [9.618, 8.092, 21.542], [6.039, 6.879, 17.895], [2.587, 2.053, 18.041], [7.871, 9.428, 19.316], [0.87, 8.407, 23.363], [6.123, 9.458, 17.453], [4.5, 2.891, 17.911], [0.606, 2.55, 17.712], [7.86, 1.726, 21.825], [6.118, 9.559, 22.926], [7.921, 6.704, 19.642], [4.441, 9.531, 19.554], [6.112, 0.317, 21.344], [7.856, 5.603, 23.303], [7.865, 6.977, 21.83], [4.362, 0.351, 23.299], [2.606, 2.838, 21.546], [9.613, 0.317, 21.339], [2.601, 5.566, 21.348], [0.911, 6.15, 16.14], [6.376, 1.876, 17.953], [4.336, 6.772, 19.704], [4.687, 7.954, 15.923], [0.859, 5.599, 23.308], [2.616, 9.56, 22.931], [7.924, 1.432, 19.797], [9.607, 2.844, 21.537], [7.544, 10.442, 12.624], [5.303, 1.963, 13.324], [2.307, 10.402, 16.008], [10.222, 10.147, 15.936], [9.955, 5.032, 16.342], [5.944, 0.348, 13.28], [8.479, 4.956, 15.344], [2.157, 4.87, 15.861], [9.43, 6.527, 17.569], [7.262, 6.078, 13.36], [5.561, 5.696, 15.731], [2.104, 0.013, 12.392], [0.946, 4.242, 19.019], [7.973, 2.654, 18.405], [3.217, 4.745, 17.28], [2.87, 0.593, 14.492], [9.338, 3.901, 17.663], [0.792, 3.718, 16.014], [4.347, 2.463, 15.975], [5.972, 4.373, 17.434]]}, "run_times": ["melt and quench of 2 cells with the learned potential PET-MAD, 64 runs (164 atoms): 3,128 to 5,920 s each on 4 vCPUs (AMD EPYC).", "r²SCAN relaxation, 128 runs (164 atoms): 128 to 1,549 s each on 16 vCPUs (AMD EPYC, Intel Xeon).", "HSE06 single point, 4 runs (164 atoms): 584 to 747 s each on 16 vCPUs (Intel Xeon)."]}